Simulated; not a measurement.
{"formula": "Cs3Na2SnP3", "space_group": "Cmce", "property": "electric field gradients and quadrupole couplings", "method": {"name": "r²SCAN+rVV10", "program": "dft", "known_error": "In our tests on 74 crystals, 83 quadrupole couplings of various elements lay typically 10% from the measured ones, and within 25% four times in five, though small ones can be far off."}, "notes": ["The gradients are for atoms at rest. Vzz is the tensor's principal value of largest size. A coupling is the size of eQVzz/h, for the isotope's tabulated quadrupole moment Q (Stone, IAEA, INDC(NDS)-0833, 2021). A site's number counts its element's sites in the structure's order.", "Spin–orbit coupling is left out, which can move the gradients at and beside Sn. In our tests it moved some heavy elements' by next to nothing, and Bi's in Bi₂Se₃ by over half.", "The remaining notes are on the crystal's structure and ground state.", "The gap in r²SCAN+rVV10 is typically 20 to 30% too narrow, by our tests."], "caution": "Some of these results are doubtful; see the notes after them.", "structure": {"cell": {"a": 20.296, "b": 6.809, "c": 16.146}, "sites": [["Cs", "8f", 0, 0.2245, 0.1823], ["Cs", "16g", 0.1674, 0.2228, 0.8239], ["Na", "8d", 0.0805, 0, 0], ["Na", "8d", 0.2451, 0, 0], ["Sn", "8d", 0.4121, 0, 0], ["P", "8f", 0, 0.2015, 0.4164], ["P", "16g", 0.1577, 0.2192, 0.5924]], "relaxed_in": "r²SCAN+rVV10", "starting_structure": "a calculated one from the Materials Project"}, "values": {"sites": {"Cs1": {"Vzz_1e21_V_per_m2": 6.55, "asymmetry": 0.61, "isotope": "133Cs", "quadrupole_coupling_size_MHz": 0.544, "highest_NQR_line_MHz": 0.112}, "Cs2": {"Vzz_1e21_V_per_m2": 5.01, "asymmetry": 0.63, "isotope": "133Cs", "quadrupole_coupling_size_MHz": 0.415, "highest_NQR_line_MHz": 0.085}, "Na1": {"Vzz_1e21_V_per_m2": 0.95, "asymmetry": 0.57, "Vzz_axis": "at 74° to its shortest bond (to P)", "isotope": "23Na", "quadrupole_coupling_size_MHz": 2.38, "highest_NQR_line_MHz": 1.25}, "Na2": {"Vzz_1e21_V_per_m2": 0.74, "asymmetry": 0.12, "Vzz_axis": "at 63° to its shortest bond (to P)", "isotope": "23Na", "quadrupole_coupling_size_MHz": 1.87, "highest_NQR_line_MHz": 0.938}, "Sn": {"Vzz_1e21_V_per_m2": -7.38, "asymmetry": 0.94}, "P1": {"Vzz_1e21_V_per_m2": -8.0, "asymmetry": 0.51}, "P2": {"Vzz_1e21_V_per_m2": 9.24, "asymmetry": 0.23}}}, "ground_state": {"method": "r²SCAN+rVV10", "program": "dft", "energy_above_hull_meV_per_atom": 0, "magnetic_order": "none"}, "notes_on_the_results": {"notes": ["Where the asymmetry is near 1, Vzz's sign and axis say little."]}, "run_times": {"this_property": ["r²SCAN+rVV10 single point with electric field gradients (36 atoms, 48 k-points): 33 s on 16 vCPUs (AMD EPYC)."]}}